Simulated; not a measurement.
{"material": "amorphous Si₇₈Ca₂₂ oxynitride with 70% N", "family": "silicate glasses and oxynitrides", "design": {"base": "Si", "second": "Ca", "second_percent": 22, "third": null, "third_percent": 0, "fourth": null, "fourth_percent": 0, "nitrogen": 70}, "nominal_atomic_percent": {"Ca": 9.49, "N": 39.81, "O": 17.06, "Si": 33.64}, "method": "The learned potential PET-MAD-S 1.6 cooled 6 melts of about 100 atoms (starting temperature 3700 to 4000 K) at 80 to 88 K/ps, with its pressure corrected to DFT's, to 45% of their starting temperature, and then to 300 K in a few ps. r²SCAN+rVV10 then relaxed each glass's atoms and volume at 0 K. Springs kept the hot anions from pairing. So fast a quench leaves more disorder than a real glass has, and the composition may really crystallise or unmix. VASP then calculated the cells in r²SCAN+rVV10 at one k-point, without spin. A cell counts as relaxed if no force is over 0.15 eV/Å. A learned potential proposes how the ions follow a strain or a field, and directions in which it slides are pinned. That can leave one cell's modulus a fifth too high. The moduli are Voigt's averages, an upper bound. Neighbours are counted within 1.32 times the cation's usual distance to its three nearest anions, and their means are over the cations. The mean bond length averages each kind of bond's median. The formation energy is from the elements' crystals and molecules, whose runs had their own cutoff and k-meshes, with no correction. The electrons' responses are plain r²SCAN's. The spectrum is of independent electrons on a finer mesh, with the empty bands raised by HSE06's shift. Tauc's line is fitted where α is 30,000 to 200,000 per cm, and no gap is given where it ends well below the cells' lowest transitions. The index is at 633 nm, from ε∞ in a finite field, with that spectrum's dispersion.", "check_against_measurements": {"summary": "Against measurements on dense films and bulk glasses of oxides and oxynitrides, this method's mean error, and its root-mean-square error in a change, were: density 1% low and 5% (45 cases); Young's modulus 18% low and 21% (29 cases); index 1% high and 3% (34 cases); dielectric constant κ 3% low and 37% (76 cases); Tauc gap 13% low and 23% (31 cases, and 1 with no value). Over amorphous materials of all sorts, they were 1% high and 2% for 50 bond lengths, and 1% high and 13% for 53 coordination numbers. No formation energy or thermal conductivity was compared.", "properties": {"density": {"bar": "met", "least_change_taken_as_resolved": "12%"}, "Young's modulus": {"bar": "missed, with an error in a change of 21% (23% among films), against a bar of 11% and 64% for predicting no change", "least_change_taken_as_resolved": "26%"}, "refractive index": {"bar": "missed, with an error in a change of 4.1% among films, against a bar of 3.5% and 19% for predicting no change", "least_change_taken_as_resolved": "7%"}, "dielectric constant κ": {"bar": "missed, with an error in a change of 37% (45% among films), against a bar of 15% and 90% for predicting no change", "least_change_taken_as_resolved": "45%"}, "Tauc gap": {"bar": "missed, with an error in a change of 23%, against a bar of 9% and 39% for predicting no change", "least_change_taken_as_resolved": "26%"}, "mean bond length": {"bar": "missed, with an error in a change of 2.7% among films, against a bar of 2% and 22% for predicting no change", "least_change_taken_as_resolved": "4%"}, "mean coordination number": {"bar": "missed, with an error in a change of 13% (15% among films), against a bar of 10% and 69% for predicting no change", "least_change_taken_as_resolved": "17%"}}}, "density_g_per_cm3": {"mean": 2.892, "standard_error": 0.024, "cells": 6}, "youngs_modulus_gpa": {"mean": 157.622, "standard_error": 5.155, "cells": 6}, "refractive_index": {"mean": 1.902, "standard_error": 0.005, "cells": 4}, "static_dielectric_constant": {"mean": 9.377, "standard_error": 0.183, "cells": 4}, "tauc_gap_ev": {"mean": 4.814, "standard_error": 0.149, "cells": 4}, "mean_coordination": {"mean": 4.496, "standard_error": 0.029, "cells": 6}, "mean_bond_length_angstrom": {"mean": 1.955, "standard_error": 0.005, "cells": 6}, "formation_energy_ev_per_atom": {"mean": -1.732, "standard_error": 0.011, "cells": 6}, "reuss_lower_bound_on_youngs_modulus_gpa": 149.756, "neighbours": {"Ca": {"N": {"number": 3.982, "median_distance_angstrom": 2.539}, "O": {"number": 2.333, "median_distance_angstrom": 2.415}}, "N": {"Ca": {"number": 0.946, "median_distance_angstrom": 2.539}, "Si": {"number": 2.604, "median_distance_angstrom": 1.73}}, "O": {"Ca": {"number": 1.291, "median_distance_angstrom": 2.415}, "Si": {"number": 1.786, "median_distance_angstrom": 1.665}}, "Si": {"N": {"number": 3.079, "median_distance_angstrom": 1.73}, "O": {"number": 0.906, "median_distance_angstrom": 1.665}}}, "spectrum": {"note": "Near and below the gap it includes the defect states that so fast a quench leaves.", "photon_energy_ev": [3.8, 4.3, 4.8, 5.3, 5.8, 6.3, 6.8, 7.3, 7.8], "epsilon_2": [0.001, 0.013, 0.073, 0.218, 0.519, 1.076, 1.685, 2.293, 2.788]}, "notes_on_the_results": {"remarks": ["HSE06's highest filled and lowest empty levels at Γ, which may be a defect's, lie 3.87, 4.44, 4.45, 3.99 eV apart in the cells. It puts the six levels on each side of the gap 0.97 eV further apart, on average, than r²SCAN does.", "Tauc's line is fitted to the cells' mean r²SCAN spectrum of independent electrons, raised by that much, where α is 30,000 to 200,000 cm⁻¹. α first reaches 10,000 cm⁻¹ at 4.85 eV and 100,000 cm⁻¹ at 6.05 eV.", "The cells' own indices are 1.916, 1.897, 1.902, 1.893, and those cells' mean density is 2.897 g/cm³."]}, "run_times": ["melt and quench on the learned potential PET-MAD-S 1.6 (with VASP's single points, to correct its pressure), 6 runs (99 to 102 atoms): 6,704 to 11,057 s each on 4 vCPUs (AMD EPYC).", "r²SCAN+rVV10 relaxation in VASP, 6 runs (99 to 102 atoms): 343 to 1,139 s each on 16 vCPUs (AMD EPYC).", "r²SCAN response to a field in VASP, 4 runs (99 to 102 atoms): 960 to 1,255 s each on 16 vCPUs (AMD EPYC).", "r²SCAN+rVV10 force constants in VASP, 4 runs (99 to 102 atoms): 351 to 781 s each on 16 vCPUs (AMD EPYC).", "r²SCAN+rVV10 elastic constants in VASP, 6 runs (99 to 102 atoms): 613 to 1,090 s each on 16 vCPUs (AMD EPYC, Intel Xeon).", "HSE06 levels in VASP, 4 runs (99 to 102 atoms): 109 to 217 s each on 16 vCPUs (AMD EPYC, Intel Xeon).", "r²SCAN optical spectrum in VASP, 4 runs (99 to 102 atoms): 478 to 646 s each on 16 vCPUs (AMD EPYC, Intel Xeon)."]}